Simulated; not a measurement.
{"formula": "Ba2YTaO6", "space_group": "Fm-3m", "property": "surface energy and band edges", "of": {"face": "(1 1 1)", "termination": "half a plane of Y, with BaO3 at 1.27 Å beneath it as cut"}, "method": {"name": "r²SCAN on a slab, with HSE06 for the band edges that are marked so", "program": "dft", "known_error": "In our tests on ten faces, ionisation energies were on average 0.4 eV off in HSE06 and 0.8 in r²SCAN, and up to 1.1 and 1.7 too low (MgO), and seven faces' affinities 0.3 and 0.4 eV off on average, and up to 0.9 and 1.2; the surface energy is untested."}, "notes": ["The band edges are the crystal's own, and leave out the face's states in the gap.", "The cut leaves half of one plane on each side, and a face that ends in a whole plane can have very different values.", "The cut breaks 19.4 Ba–O (2.99 Å) and 9.7 Y–O (2.24 Å) bonds per nm², for the two new faces together.", "The slab is bare and stoichiometric. A learned potential (PET-OMat) chose its cut and starting positions, from which r²SCAN relaxed it, with its middle held. A reconstruction may have been missed.", "The values leave out spin–orbit coupling.", "The remaining notes are on the crystal's structure and ground state.", "In a wide-gap oxide of Ti, V, Nb, Ta, Mo or W, the gap in r²SCAN is typically 0 to 15% below the measured edge of absorption, by our tests."], "caution": "Some of these results are doubtful; see the notes after them.", "structure": {"cell": {"a": 8.458}, "sites": [["Ba", "8c", 0.25, 0.25, 0.25], ["Y", "4a", 0, 0, 0], ["Ta", "4b", 0.5, 0.5, 0.5], ["O", "24e", 0.2643, 0, 0]], "relaxed_in": "r²SCAN", "starting_structure": "a calculated one from the Materials Project", "slab": {"atoms": 100, "thickness_A": 24.4, "surface_cell": {"a": 5.98, "b": 10.36, "gamma": 90.0}}}, "values": {"surface_energy_J_per_m2": 1.62, "ionisation_energy_eV": 3.13, "electron_affinity_eV": -0.87, "ionisation_energy_hse06_eV": 3.73, "electron_affinity_hse06_eV": -1.25, "gap_at_face_eV": 2.02, "empty_surface_states_below_conduction_bottom_eV": 1.99, "tensile_surface_stress_averaged_over_directions_N_per_m": 0.3, "outer_atoms_move_out_from_slab_middle_A": {"Y": -0.21}}, "ground_state": {"method": "r²SCAN", "program": "dft", "energy_above_hull_meV_per_atom": 0, "magnetic_order": "none"}, "notes_on_the_results": {"notes": ["The lowest of the face's empty states lies only 1.11 eV under the vacuum level, and so may reach well outside the face."]}, "run_times": {"this_property": ["The learned potential PET-OMat, first guess at the structure, which DFT may not use (10 atoms): 12 s on 4 vCPUs (AMD EPYC).", "The learned potential PET-OMat, screening and relaxations of candidate slabs, 3 runs (at most 128 atoms): from 89 s (1 face) to 5.5 min (7 faces) on 16 vCPUs (AMD EPYC), summing to 8.9 min.", "r²SCAN single point, 6 runs (cell with vacuum): from 16 s (60 atoms, 6 k-points) to 62 s (100 atoms, 8 k-points) on 16 vCPUs (AMD EPYC), summing to 2.8 min.", "r²SCAN single point, 7 runs: from 9 s (10 atoms, 96 k-points) to 93 s (40 atoms, 12 k-points, cell with vacuum) on 4 vCPUs (AMD EPYC), summing to 4.7 min.", "r²SCAN relaxation in a fixed cell, 6 runs (cell with vacuum): from 15 s (30 atoms, 9 k-points, 5 steps) to 85 s (100 atoms, 6 k-points, 10 steps) on 16 vCPUs (AMD EPYC), summing to 4.1 min.", "r²SCAN single point with band energies, 3 runs (cell with vacuum): from 33 s (50 atoms, 16 k-points, bands at 17 k-points) to 1.7 min (100 atoms, 8 k-points, bands at 18 k-points) on 16 vCPUs (AMD EPYC), summing to 3.3 min.", "r²SCAN single point with band energies (10 atoms, 4×4×4 k-mesh, bands at 1 k-point): 6 s on 4 vCPUs (AMD EPYC).", "HSE06 single point (10 atoms, 4×4×4 k-mesh): 9 s on 16 vCPUs (AMD EPYC).", "HSE06 single point, 3 runs (cell with vacuum): from 2.5 min (30 atoms, 9 k-points) to 29 min (60 atoms, 6 k-points) on 16 vCPUs (AMD EPYC), summing to 39 min.", "Together these used 16 vCPU-hours.", "These runs were for 3 cuts of its faces together."]}}